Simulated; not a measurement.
{"formula": "NaCd2Zn2As3", "space_group": "R-3m", "property": "elastic stiffness", "method": {"name": "r²SCAN, from the stresses under strains of about 1% with the atoms relaxed, at 0 K", "program": "dft", "known_error": "In our tests of r²SCAN on semiconductors and insulators without moments, the bulk modulus was typically 6% from the measured one (167 crystals), and the shear modulus 4%, mostly too high (57). The strained cells have tetrahedra with Blöchl's correction."}, "notes": ["The constants are the independent ones, in Voigt's notation, with x along a and y in the plane of a and b.", "The first three moduli are a polycrystal's, as Hill's means of Reuss's and Voigt's bounds, and they give the sound speeds and the Debye temperature. The hydrostatic bulk modulus is a single crystal's, in the limit of zero pressure. The minimum conductivity is Cahill's estimate of what vibrations alone would carry in the same solid fully disordered, at high temperature, and isn't the crystal's.", "An elastically stable crystal can still have unstable vibrations."], "caution": "The crystal's structure or ground state is in some doubt; see the notes after the results.", "structure": {"cell": {"a": 4.209, "c": 35.65}, "sites": [["Na", "3a", 0, 0, 0], ["Cd", "6c", 0, 0, 0.2023], ["Zn", "6c", 0, 0, 0.397], ["As", "3b", 0, 0, 0.5], ["As", "6c", 0, 0, 0.2774]], "relaxed_in": "r²SCAN", "starting_structure": "a calculated one from the Open Quantum Materials Database"}, "values": {"bulk_modulus_GPa": 45.6, "shear_modulus_GPa": 25.4, "young_modulus_GPa": 64.3, "poisson_ratio": 0.26, "elastically_stable": true, "elastic_constants_GPa": {"C11": 116, "C12": 38.0, "C13": 19.0, "C33": 56.9, "C44": 15.1, "C14": 1.4}, "density_g_per_cm3": 5.49, "hydrostatic_bulk_modulus_GPa": 42.0, "bulk_modulus_bounds_GPa": [42.0, 49.1], "shear_modulus_bounds_GPa": [22.7, 28.1], "universal_anisotropy_index": 1.4, "bulk_over_shear_modulus": 1.79, "young_moduli_along_x_y_z_GPa": [101, 101, 52.2], "linear_compressibilities_along_x_y_z_per_TPa": [4.7, 4.7, 14.4], "longitudinal_sound_speed_km_per_s": 3.8, "transverse_sound_speed_km_per_s": 2.15, "mean_sound_speed_km_per_s": 2.39, "debye_temperature_K": 251, "minimum_lattice_thermal_conductivity_W_per_m_K": 0.56}, "ground_state": {"method": "r²SCAN", "program": "dft", "energy_above_hull_meV_per_atom": 0, "magnetic_order": "none"}, "notes_on_the_results": {"notes": ["The remaining notes are on the crystal's structure and ground state.", "In r²SCAN, a gap as narrow as this crystal's is often half the real one, or less."]}, "run_times": {"this_property": ["r²SCAN relaxation in a fixed cell for the elastic constants, 4 runs (8 atoms, 16×16×16 k-mesh, 4 steps): 72 s to 2.0 min each on 16 vCPUs (Intel Xeon), summing to 6.4 min."]}}